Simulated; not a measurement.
{"formula": "La3PdCu2In3", "space_group": "P-62m", "property": "optical response and colour of a metal", "method": {"name": "r²SCAN", "program": "dft", "known_error": "In our tests on 21 metals, its reflectance near 633 nm missed the measured one by 4 percentage points in the median, but by 19 to 28 in copper, TiN and AuAl₂, and in an earlier test by 38 in VN."}, "notes": ["The spectrum is that of independent particles, without local fields or spin–orbit coupling. The free electrons' damping isn't calculated, but taken as 0.1 eV. The transitions between bands are smeared by 0.1 eV, and their lifetimes, which would smooth peaks and dips, are left out.", "A reflectance is a flat surface's at normal incidence, and the colour is that of its mirror reflection in daylight. They and ε are means over polarisations. The film is free-standing and has that mean ε, and the sunlight is AM1.5G. The sphere is far smaller than the wavelength, and a value for a range is a mean over photon energy. The dip is the lowest clear local minimum from 390 to 750 nm, and its place is only rough.", "r²SCAN puts the filled d bands of Cu too high, so any transitions from them begin too low, in a true metal by some tenths of an eV. r²SCAN misplaces the f levels of La, so the transitions from or to them are unreliable.", "The lowest plasmon is taken as the first energy at which ε₁ rises through zero with an ε₂ under 2, or under 5 if that zero is sharp. The strongest peak of energy loss can lie far higher. Over 8 eV ε₁ often grazes zero, so the plasmon can be many eV wide, and another zero could have counted. Its energy hasn't been tested against measurement."], "values": {"unscreened_plasma_energy_of_free_electrons_eV": 2.99, "least_unscreened_plasma_energy_over_polarisations_eV": 2.34, "polarisation_of_plasmon_and_onset": "along c", "lowest_plasmon_eV": 11.83, "interband_onset_eV": null, "reflectance_percent": {"450 nm": 52, "550 nm": 58, "633 nm": 54, "650 nm": 54}, "permittivity_at_633_nm": {"ε1": 2.8, "ε2": 22}, "dip_in_reflectance": {"wavelength_nm": 650, "reflectance_percent": 54}, "interband_ε2": {"0.5 eV": 49, "0.75 eV": 35, "1 eV": 32, "1.25 eV": 28, "1.5 eV": 24, "2 eV": 23, "3 eV": 11, "5 eV": 6.4}, "colour_CIELAB": {"L*": 80, "a*": -2, "b*": 4, "C*": 5}, "sunlight_absorbed_by_an_opaque_piece_percent": 43, "daylight_through_a_10_nm_film_percent": 21, "width_of_hyperbolic_range_eV": 0.0, "absorption_of_a_small_sphere_in_water_um2_per_um3": {"400 to 700 nm": 17, "700 to 1350 nm": 5.1}, "mean_interband_ε2_from_800_to_2500_nm": 32}, "structure": {"cell": {"a": 7.682, "c": 4.203}, "sites": [["La", "3f", 0.4157, 0, 0], ["Pd", "1a", 0, 0, 0], ["Cu", "2d", "1/3", "2/3", 0.5], ["In", "3g", 0.7533, 0, 0.5]], "relaxed_in": "r²SCAN", "starting_structure": "a calculated one from the Open Quantum Materials Database"}, "ground_state": {"method": "r²SCAN", "program": "dft", "energy_above_hull_meV_per_atom": 31, "magnetic_order": "none"}, "notes_on_the_results": {"notes": ["The free electrons' plasma energy is 2.99 eV (2.3 across c and 4.0 along c). The plasmon is given for light polarised along c, where the crystal conducts best. That polarisation's ε₁ first rises through zero at 1.21 eV, but with an ε₂ of 19 that is too damped to count as a plasmon. The lowest zero that is sharp, or has little loss, is the plasmon at 11.83 eV.", "For light polarised along c, the ε₂ of the transitions between bands is already over 1 at 0.3 eV, the lowest energy that is looked at, so no onset is given. A clear window, in which it stays under 1 just above the plasmon, is looked for only where the plasmon lies under 5 eV.", "At 633 nm, by axis, ε is 5.8 + 24i across c and −3.4 + 18i along c. Depending on the polarisation, it reflects 53% across c and 56% along c, a contrast of 3 points.", "The absorption of a small sphere of it in water has no strong, clear peak between 0.5 and 5 eV, but rises to 83 μm² per μm³ by 5 eV. The sphere's plasmon needs ε₁ near −3.5 and a small ε₂.", "From 2.41 eV to 3.38 eV, ε₁ is negative for one polarisation and positive for another, and that is the widest of several such stretches. But to count as hyperbolic it has to be larger in size than ε₂ in both, and no such range is 0.05 eV wide. Within that stretch it comes nearest at 2.76 eV, where ε is −6.0 + 12i across c and 2.4 + 12i along c."]}, "run_times": {"this_property": ["r²SCAN single point with independent-particle optics (9 atoms, 360 k-points, 168 bands, k·p interpolation between the k-points): 3.4 min on 4 vCPUs (Intel Xeon)."]}}